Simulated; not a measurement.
{"formula": "CuCr2O4", "space_group": "I4_1/amd", "property": "surface energy and band edges", "of": {"face": "(0 0 1)", "terminations": ["Cu, with Cr2O4 at 0.92 Å beneath it as cut", "Cr2O4, with Cu at 0.92 Å beneath it as cut"]}, "method": {"name": "r²SCAN on a slab, with HSE06 for the band edges that are marked so", "program": "dft", "known_error": "Magnets with a gap are untested, and on ten faces of other crystals ionisation energies were on average 0.8 eV too low in r²SCAN and 0.4 eV off in HSE06, and up to 1.7 and 1.1 too low."}, "notes": ["The band edges given are the crystal's own.", "The surface stress is rough: in our test on one face of a metal, it went from 0.8 to 1.9 N/m with the mesh and the thickness.", "The moments are sizes, for each element's outermost atoms, however deep those lie. Each is within a sphere whose radius is about 0.4 of its atom's shortest bond, so a change in that bond at the face changes the value by that alone.", "The cut breaks 11.1 Cr–O (1.97 to 1.99 Å) and 5.5 Cu–O (1.99 Å) bonds per nm², for the two new faces together.", "The slab's two sides differ, so its energy and stress are their means, and any pair of numbers is in the order of the terminations.", "The slab's atoms weren't shaken in DFT, so any distortion that orders the orbitals at the face may have been missed. In our tests with a U on six faces whose ions have a choice of orbitals, shaking lowered two surface energies, by 12 and 23%.", "The slab is bare and stoichiometric. A learned potential (PET-OMat) chose its cut and starting positions, from which r²SCAN relaxed it, with its middle held. A reconstruction may have been missed.", "The remaining notes are on the crystal's structure and ground state.", "r²SCAN binds monovalent Cu in oxides too weakly against divalent Cu and the metal, by about 0.1 eV for each Cu atom in our test against measurement. So it makes Cu₂O unstable against CuO and Cu, though the real one is stable.", "r²SCAN can choose the wrong magnetic order, or give one to a crystal that really has none."], "caution": "Some of these results are doubtful; see the notes after them.", "structure": {"origin_choice": 2, "cell": {"a": 6.012, "c": 7.776}, "sites": [["Cu", "4a", 0, 0.75, 0.125], ["Cr", "8d", 0, 0, 0.5], ["O", "16h", 0, 0.0357, 0.2472]], "relaxed_in": "r²SCAN", "starting_structure": "a measured one from the Crystallography Open Database", "slab": {"atoms": 70, "thickness_A": 19.4, "surface_cell": {"a": 6.01, "b": 6.01, "gamma": 90.0}}}, "values": {"mean_surface_energy_J_per_m2": 1.26, "ionisation_energy_eV": [4.49, 5.29], "electron_affinity_eV": [4.23, 5.03], "ionisation_energy_hse06_eV": [5.93, 6.0], "electron_affinity_hse06_eV": [3.76, 3.83], "work_function_eV": [4.42, 5.21], "mean_tensile_surface_stress_averaged_over_directions_N_per_m": 1.6, "outer_atoms_move_out_from_slab_middle_A": [{"Cu": -0.47}, {"O": -0.04, "Cr": -0.15}], "moment_within_spheres_of_topmost_atoms_μB": [{"Cu": 0.07, "Cr": 2.21}, {"Cu": 0.52, "Cr": 2.1}], "their_moment_within_spheres_in_the_crystal_μB": [{"Cu": 0.53, "Cr": 2.3}, {"Cu": 0.53, "Cr": 2.3}]}, "ground_state": {"method": "r²SCAN", "program": "dft", "energy_above_hull_meV_per_atom": 8, "magnetic_order": "antiferromagnetic", "kind_of_order_is_decided_in_this_method": false}, "notes_on_the_results": {"notes": ["The slab was started in the crystal's magnetic order, and no other was tried, but the spins of some Cu atoms near a face turned over.", "The slab has no gap. That may be because its faces have states of their own or charge passes between them, but also because its d or f electrons have filled other orbitals than in the crystal, so all its values are doubtful.", "HSE06 was run on a mesh that is coarse for a slab with no gap, so its band edges are less sure.", "HSE06 changes the step in potential across the face by 0.4 eV, far more than usual, so its band edges are less sure.", "In r²SCAN+U (U = 1 eV on Cr) the crystal has a gap of 0.13 eV. Here it's relaxed and cut without the U, which our slabs keep only for closed shells, or for magnets with a clear gap. The slab's d or f electrons may still have settled in other orbitals than the crystal's, which isn't checked directly.", "Another cut of this face gives 1.25 J/m², as the mean of its two sides.", "The remaining notes are on the crystal's structure and ground state.", "In its magnetic order, a distortion shifts atoms by up to 0.04 Å, which is averaged out in the structure that is given.", "Without a U, the gap in r²SCAN of a compound with moments on an open d shell can be several times too narrow."]}, "run_times": {"this_property": ["The learned potential PET-OMat, first guess at the structure, which DFT may not use (14 atoms): 11 s on 4 vCPUs (AMD EPYC).", "The learned potential PET-OMat, screening and relaxations of candidate slabs, 4 runs: from 3.1 min (at most 96 atoms, 1 face) to 6.6 min (at most 96 atoms, 12 faces) on 16 vCPUs, summing to 16 min.", "r²SCAN single point, 8 runs (spin-polarised): from 51 s (28 atoms, 144 k-points) to 5.4 min (140 atoms, 16 k-points, cell with vacuum) on 16 vCPUs (AMD EPYC), summing to 20 min.", "r²SCAN single point, 3 runs (14 atoms, spin-polarised): from 47 s (200 k-points) to 81 s (225 k-points) on 4 vCPUs (AMD EPYC), summing to 3.4 min.", "r²SCAN relaxation in a fixed cell, 2 runs (spin-polarised, cell with vacuum): 57 s (42 atoms, 16 k-points, 6 steps) and 4.8 min (84 atoms, 9 k-points, 10 steps) on 16 vCPUs (AMD EPYC).", "r²SCAN relaxation in a fixed cell, 14 runs (spin-polarised, cell with vacuum): from 69 s (42 atoms, 16 k-points, 7 steps) to 13 min (140 atoms, 25 k-points, 6 steps) on 16 vCPUs (AMD EPYC), summing to 68 min.", "r²SCAN relaxation in a fixed cell (140 atoms, 28 k-points, spin-polarised, cell with vacuum, 7 steps): 11 min on 32 vCPUs (AMD EPYC).", "r²SCAN single point, 26 runs (spin-polarised): from 29 s (42 atoms, 16 k-points, cell with vacuum) to 22 min (140 atoms, 15 k-points, cell with vacuum) on 16 vCPUs (AMD EPYC), summing to 2.3 h.", "r²SCAN single point, 2 runs (140 atoms, 60 k-points, spin-polarised, cell with vacuum): 9.1 to 50 min each on 32 vCPUs.", "HSE06 single point with band energies (14 atoms, 75 k-points, bands at 6 k-points, spin-polarised): 72 s on 16 vCPUs (AMD EPYC).", "r²SCAN single point with band energies, 2 runs (14 atoms, bands at 1 k-point, spin-polarised): 19 s (75 k-points) and 31 s (5×5×5 k-mesh) on 4 vCPUs (AMD EPYC).", "HSE06 single point, 5 runs (spin-polarised, cell with vacuum): from 7.9 min (42 atoms, 16 k-points) to 25 min (84 atoms, 8 k-points) on 16 vCPUs (AMD EPYC), summing to 74 min.", "HSE06 single point (84 atoms, 9 k-points, spin-polarised, cell with vacuum): 10 min on 32 vCPUs (AMD EPYC).", "r²SCAN single point with band energies (140 atoms, 16 k-points, bands at 16 k-points, spin-polarised, cell with vacuum): 11 min on 16 vCPUs (AMD EPYC).", "r²SCAN single point with band energies (140 atoms, 60 k-points, bands at 22 k-points, spin-polarised, cell with vacuum): 33 min on 32 vCPUs (Intel Xeon).", "Together these used 149 vCPU-hours.", "These runs were for 6 cuts of its faces together."]}}